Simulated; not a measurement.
{"fragment": "CH2CCH2", "formula": "C3H4", "covered_by": "Si*, 26 in the cell, or 16.5 a nm²", "face": "IrSi(011)", "about": "Part of a network of reactions for the thermal atomic layer deposition of IrSi on itself. The slab was cut from the crystal at rev-vdW-DF2's lattice (a = 5.556, b = 3.295, c = 6.265 Å), and is 7.4 Å thick, with its lowest 50% of atoms held and Si outermost. In rev-vdW-DF2 it had the lowest surface energy, by only 1 to 3%, of 38 endings of 9 low-index faces that aren't polar, each in its smallest cell, at chemical potentials midway between those of the film's equilibria with its two neighbouring solids. In rev-vdW-DF2's tests of this slab with Cl, CO and an adatom, a finer k-mesh than the energies' moved an energy of adsorption by up to 0.03 eV (1.6%), and more held layers by 0.07 eV (4.1%), where the percentages are of those energies' mean size.", "method": "Plane-wave PAW DFT in our DFT code. rev-vdW-DF2 made the structures and vibrations, from starts that learned potentials proposed, and r²SCAN+rVV10, optB88-vdW and RPBE are single points on those structures. optB88-vdW is close kin to rev-vdW-DF2, so their agreement shows little. RPBE has no dispersion, so it binds large fragments too weakly, to the slab and to each other. A star marks what is adsorbed. Energies are electronic, with no zero-point energy unless they say so. PET-MAD ran with D3 dispersion. The slab is Ir48Si48, with its lowest 48 atoms held, in a cell of 1.57 nm² by 27.5 Å, with a dipole correction. Its k-mesh is 2×2 shifted for structures and 2×2 shifted for energies, which are extrapolated from a Gaussian smearing of 0.2 eV. Each energy had a search for lower electronic states. rev-vdW-DF2's also tested for a magnet, and the other methods have spin only where it found one. In a bond or a structure the slab's atoms are marked (s) and the layer's (l), and z is from the slab's highest atom under the layer alone. Atoms count as bonded within 1.22 times the sum of their covalent radii plus 0.1 Å, and hollows of different stacking aren't told apart. Wavenumbers are with the slab held still, so by the reduced mass the stretch of a bond to one of its atoms is too low, by up to about half where that atom is much the lighter. The layer is held still too, so the stretch of a heavy atom's bond to one of its light atoms can be several times too low. The layer serves as the surface. Its atoms stay near their places in the lowest arrangement found in which all touch the slab, and none of the slab's moves by over about 1.8 Å. Each energy is taken against that layer alone. Whatever the equation names is added to the whole layer. Whether such a layer would form, or last at a process's temperature, isn't tested here.", "the_layer_alone_in_rev-vdW-DF2": {"copies_by_their_bonds": {"Si to 1 Si": 8, "Si to 1 Ir and 1 Si": 7, "Si to 2 Ir and 1 Si": 5, "Si to 1 Ir and 2 Si": 4, "Si to 2 Ir": 1, "no bond to the slab": 1}, "contacts_of_bonding_length_between_copies": {"Si–Si": 40}}, "known_errors": ["Against 9 binding energies of H, O and small molecules on Ru, Rh and Ir, derived from measurements, the mean absolute error was 0.33 eV (29% of the mean size) in rev-vdW-DF2, 0.49 (43%) in r²SCAN+rVV10, 0.33 (29%) in optB88-vdW and 0.29 (25%) in RPBE. In rev-vdW-DF2, all of them were too strong. RPBE's error is mostly that of NH₃ and two alkanes, which it binds too weakly or not at all. In rev-vdW-DF2, 7 differences between them of over 0.2 eV (0.61 on average) were 25% off, and 100% had the right sign. So rev-vdW-DF2 missed our pass mark (0.2 eV and 25%, with differences under 50% off and 85% right in sign). Trends between faces are barely tested. No measured case had a halogen, a precursor or a large ligand, or was on Mo or a compound.", "That check is of clean faces. Among spectators only two values were checked, water's binding among O on Ru and CO's barrier to burning among O on Rh (with 0.44 of a layer, against the measured 0.5), and the mean absolute error was 0.18 eV (20% of the mean size) in rev-vdW-DF2, 0.33 (37%) in r²SCAN+rVV10, 0.18 (21%) in optB88-vdW and 0.27 (30%) in RPBE. These are too few for a pass.", "A lower arrangement may exist. A fragment that is no step's reactant has seldom had such a start.", "Of 161 random states and tops on covered faces, a search twice as long from another seed found one lower by over 0.1 eV for 29 (18%), by 1.12 eV at most, and only a higher one for 25. It found one for 1 of the 2 that had none.", "In 14 random cases with no spin in the narrower cells, VASP's r²SCAN+rVV10 gave the saddles' heights over their two ends within 0.008 eV of this program's on average (1.0% of their mean size), and 0.04 eV at worst."], "search": "The learned potential PET-MAD relaxed 112 starts, and then 64 changes to the lowest. Another learned potential relaxed the lowest again, with more starts. DFT relaxed 3 of the proposed structures.", "reaction": "CH2CCH2(g) → CH2CCH2*", "its_energy_eV": {"covered": {"rev-vdW-DF2": -2.58, "r²SCAN+rVV10": -2.83, "optB88-vdW": -2.64, "RPBE": -1.84, "range": "0.99 eV, 40% of their mean size (0.25 eV without RPBE)", "signs": "agree"}, "clean": {"rev-vdW-DF2": -1.9, "r²SCAN+rVV10": -2.34, "optB88-vdW": -1.69, "RPBE": -0.93}}, "rise_from_the_clean_face_eV": {"rev-vdW-DF2": -0.68, "r²SCAN+rVV10": -0.49, "optB88-vdW": -0.95, "RPBE": -0.91, "range": "0.46 eV, 61% of their mean size (0.46 eV without RPBE)", "signs": "agree"}, "in_rev-vdW-DF2": {"bonded": "C to 1 Si (×2)", "bonded_on_the_clean_face": "C to 1 Ir; C to 1 Ir and 1 Si; C to 1 Si", "bonds_to_the_slab_Å": {"C1–Si(l)": [1.91], "C4–Si(l)": [1.9]}, "own_bonds_Å": {"C1–H2": 1.11, "C1–H3": 1.1, "C1–C4": 1.51, "C4–C5": 1.34, "C5–H6": 1.09, "C5–H7": 1.09}, "bader_charge_e": -1.28, "bader_charges_e": {"C1": -0.64, "H2": 0.03, "H3": 0.02, "C4": -0.69, "C5": -0.06, "H6": 0.02, "H7": 0.02}, "work_function_eV": {"the_layer_alone": 4.77, "with_it": 4.49}, "structure_Å": "C1 0.00 0.00 4.54; H2 1.05 0.31 4.69; H3 -0.58 0.28 5.44; C4 -0.10 -1.47 4.23; C5 -0.75 -2.34 5.01; H6 -1.21 -2.04 5.95; H7 -0.85 -3.40 4.74; Si(l) -0.55 0.87 2.94; Si(l) 0.59 -2.02 2.54"}, "doubts": ["Some of these results are doubtful; see the notes after them."], "notes_on_the_results": {"doubts": ["CH2CCH2* moves an atom of the slab or the layer by 1.18 Å, so it doesn't simply lie on the face as that was cut."]}, "run_times": ["a search for a fragment's layers with the learned potential PET-MAD (132 atoms): 5,184 s on 16 vCPUs (AMD EPYC).", "anneals by molecular dynamics, and relaxations with a learned potential, and not DFT (122 atoms): 131 s on one shared H100.", "relaxations with a learned potential, and not DFT, 2 runs (122 to 129 atoms): 2 to 30 s each on one shared H100.", "rev-vdW-DF2 relaxation of a slab in our DFT code, 8 runs (122 to 129 atoms): 111 to 398 s each on 16 vCPUs (AMD EPYC, Intel Xeon).", "rev-vdW-DF2 single point on a slab in our DFT code, with a search for lower electronic states, 4 runs (122 to 129 atoms): 140 to 342 s each on 16 vCPUs (AMD EPYC, Intel Xeon).", "a search for a fragment's poses with the learned potential PET-MAD (129 atoms): 756 s on 16 vCPUs (Intel Xeon).", "r²SCAN+rVV10 single point on a slab in our DFT code, with a search for lower electronic states, 2 runs (122 to 129 atoms): 224 to 251 s each on 16 vCPUs (AMD EPYC).", "optB88-vdW single point on a slab in our DFT code, with a search for lower electronic states, 2 runs (122 to 129 atoms): 60 to 66 s each on 16 vCPUs (AMD EPYC).", "RPBE single point on a slab in our DFT code, with a search for lower electronic states, 2 runs (122 to 129 atoms): 109 to 128 s each on 16 vCPUs (Intel Xeon).", "rev-vdW-DF2 force constants of an adsorbate by finite differences in our DFT code, 2 runs (129 atoms): 608 to 856 s each on 16 vCPUs (AMD EPYC, Intel Xeon)."]}